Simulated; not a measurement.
{"material": "amorphous Hf₀.₈Al₀.₂O₁.₆₃N₀.₁₈ on 4H-SiC", "family": "amorphous insulators on GaN and silicon carbide", "design": {"channel": "4H-SiC", "host": "Hf", "guest": "Al", "share": 0.2, "nitrogen": 0.1}, "what": "one periodic stack of amorphous Hf₀.₈Al₀.₂O₁.₆₃N₀.₁₈ and 4H-SiC(0001), with two interfaces", "formula": "Al7Hf28C120H24N7O68Si120", "method": "Quenched from the melt with the learned potential PET-MAD, and partly relaxed in r²SCAN with the channel's inner planes held. The barriers use this stack's line-up, HSE06 edges for the channel, and dielectric-dependent PBE0 edges for the vibrating glass. The channel is two mirrored halves, whose backs are capped with hydrogen and face each other across a gap.", "check_against_measurements": {"summary": "Barriers for holes were compared with 18 photoemission values from three groups, mostly of simple oxides on GaN. A change of insulator within one group's values was 0.63 eV off, against 1.03 eV for predicting no change, but among the metal oxides alone it was hardly better than predicting no change. Barriers for electrons failed the same check (1.6 eV off, no better than no change), and oxynitrides, the interface's own dipole and the other properties are unchecked.", "properties": {"barrier for holes": {"bar": "missed, with an error in a change of 0.63 eV, where 0.5 was allowed and predicting no change gives 1.03", "least_change_taken_as_resolved": "0.65 eV"}}, "failed": {"barrier for electrons": "an error in a change of 1.63 eV, against a bar of 0.50 and 1.60 for predicting no change"}}, "known_limit": "Against 12 measured cases on GaN and SiC, ten of this method's conduction edges were within about 0.8 eV, as often high as low. MgO's was about 3 eV too low, and that of an oxide of Al and Ti 1.5 eV too high. So a change in the barrier for electrons between insulators was no better than predicting none.", "caveats": ["By our own rule, a cell is partly crystallised if its cations' strongest Bragg peak is over half a perfect crystal's. Glassy ones have 0.15 to 0.4 of it, and some lie between.", "The hybrid's gaps of these glasses can miss those of real films by about 2 eV either way. Silica's is 9.9 eV against a measured 8.9 (Afanas'ev and Stesmans, 2000), and MgO's barriers on GaN are 2.3 eV for holes and 0.1 for electrons, against a measured 1.2 and 2.8 (Supardan and colleagues, 2019)."], "against_photoemission": "This very pair wasn't compared. In the check's HfO₂ on 4H-SiC, the insulator's conduction edge over the channel's valence edge is 0.23 eV above one group's measured value, and the barrier for holes is 0.57 eV above one group's measured value. Nitrogen moves the valence edge, and this design may miss by another amount.", "quench_ps": 13.8, "partly_crystallised": false, "strongest_bragg_peak_of_the_cations": 0.269, "barriers_ev": {"electrons": 0.644, "holes": 1.608}, "r2scan_gap_at_one_k_point_ev": 3.014, "largest_force_left_ev_angstrom": 0.124, "structure_from_learned_potential": {"lattice_angstrom": [[9.228, 5.328, 0.0], [-9.228, 5.328, 0.0], [0.0, 0.0, 43.599]], "sites_fractional": [["Si", 0.002, 0.5079, 0.6302], ["Si", 0.1645, 0.8386, 0.6278], ["Si", 0.9988, 0.0072, 0.6309], ["Si", 0.1659, 0.3364, 0.6295], ["Si", 0.3351, 0.6725, 0.627], ["Si", 0.3341, 0.1741, 0.6302], ["Si", 0.4986, 0.5024, 0.6243], ["Si", 0.664, 0.8348, 0.6282], ["Si", 0.4986, 0.0021, 0.6278], ["Si", 0.6666, 0.3379, 0.6279], ["Si", 0.8305, 0.6708, 0.6283], ["Si", 0.8238, 0.1672, 0.6311], ["C", 0.1666, 0.6717, 0.6139], ["C", 0.332, 0.0054, 0.6152], ["C", 0.1659, 0.1705, 0.615], ["C", 0.3296, 0.5019, 0.6134], ["C", 0.5009, 0.8366, 0.6131], ["C", 0.4996, 0.3353, 0.6132], ["C", 0.6661, 0.6704, 0.6133], ["C", 0.831, 0.0033, 0.6154], ["C", 0.6643, 0.17, 0.6138], ["C", 0.8352, 0.5059, 0.6148], ["C", 0.9974, 0.8385, 0.6148], ["C", 0.9972, 0.3359, 0.6168], ["Si", 0.1663, 0.6673, 0.5707], ["Si", 0.333, 0.0013, 0.5712], ["Si", 0.1663, 0.1671, 0.5714], ["Si", 0.3318, 0.4996, 0.5703], ["Si", 0.5005, 0.8341, 0.5703], ["Si", 0.4996, 0.3327, 0.5704], ["Si", 0.6672, 0.6678, 0.5702], ["Si", 0.8331, 0.0009, 0.5716], ["Si", 0.6666, 0.1671, 0.5709], ["Si", 0.8341, 0.5012, 0.5711], ["Si", 0.9994, 0.8345, 0.5711], ["Si", 0.9993, 0.3335, 0.5719], ["C", 0.1667, 0.5, 0.5565], ["C", 0.3333, 0.8333, 0.5565], ["C", 0.1667, 1.0, 0.5565], ["C", 0.3333, 0.3333, 0.5565], ["C", 0.5, 0.6667, 0.5565], ["C", 0.5, 0.1667, 0.5565], ["C", 0.6667, 0.5, 0.5565], ["C", 0.8333, 0.8333, 0.5565], ["C", 0.6667, 1.0, 0.5565], ["C", 0.8333, 0.3333, 0.5565], ["C", 0.0, 0.6667, 0.5565], ["C", 0.0, 0.1667, 0.5565], ["Si", 0.1667, 0.5, 0.5131], ["Si", 0.3333, 0.8333, 0.5131], ["Si", 0.1667, 1.0, 0.5131], ["Si", 0.3333, 0.3333, 0.5131], ["Si", 0.5, 0.6667, 0.5131], ["Si", 0.5, 0.1667, 0.5131], ["Si", 0.6667, 0.5, 0.5131], ["Si", 0.8333, 0.8333, 0.5131], ["Si", 0.6667, 1.0, 0.5131], ["Si", 0.8333, 0.3333, 0.5131], ["Si", 0.0, 0.6667, 0.5131], ["Si", 0.0, 0.1667, 0.5131], ["C", 0.1667, 0.6667, 0.4986], ["C", 0.3333, 0.0, 0.4986], ["C", 0.1667, 0.1667, 0.4986], ["C", 0.3333, 0.5, 0.4986], ["C", 0.5, 0.8333, 0.4986], ["C", 0.5, 0.3333, 0.4986], ["C", 0.6667, 0.6667, 0.4986], ["C", 0.8333, 0.0, 0.4986], ["C", 0.6667, 0.1667, 0.4986], ["C", 0.8333, 0.5, 0.4986], ["C", 0.0, 0.8333, 0.4986], ["C", 0.0, 0.3333, 0.4986], ["Si", 0.1667, 0.6667, 0.4553], ["Si", 0.3333, 0.0, 0.4553], ["Si", 0.1667, 0.1667, 0.4553], ["Si", 0.3333, 0.5, 0.4553], ["Si", 0.5, 0.8333, 0.4553], ["Si", 0.5, 0.3333, 0.4553], ["Si", 0.6667, 0.6667, 0.4553], ["Si", 0.8333, 0.0, 0.4553], ["Si", 0.6667, 0.1667, 0.4553], ["Si", 0.8333, 0.5, 0.4553], ["Si", 0.0, 0.8333, 0.4553], ["Si", 0.0, 0.3333, 0.4553], ["C", 1.0, 0.5, 0.441], ["C", 0.1667, 0.8333, 0.441], ["C", 0.0, 0.0, 0.441], ["C", 0.1667, 0.3333, 0.441], ["C", 0.3333, 0.6667, 0.441], ["C", 0.3333, 0.1667, 0.441], ["C", 0.5, 0.5, 0.441], ["C", 0.6667, 0.8333, 0.441], ["C", 0.5, 1.0, 0.441], ["C", 0.6667, 0.3333, 0.441], ["C", 0.8333, 0.6667, 0.441], ["C", 0.8333, 0.1667, 0.441], ["Si", 1.0, 0.5, 0.3976], ["Si", 0.1667, 0.8333, 0.3976], ["Si", 0.0, 0.0, 0.3976], ["Si", 0.1667, 0.3333, 0.3976], ["Si", 0.3333, 0.6667, 0.3976], ["Si", 0.3333, 0.1667, 0.3976], ["Si", 0.5, 0.5, 0.3976], ["Si", 0.6667, 0.8333, 0.3976], ["Si", 0.5, 1.0, 0.3976], ["Si", 0.6667, 0.3333, 0.3976], ["Si", 0.8333, 0.6667, 0.3976], ["Si", 0.8333, 0.1667, 0.3976], ["C", 0.1667, 0.6667, 0.3831], ["C", 0.3333, 0.0, 0.3831], ["C", 0.1667, 0.1667, 0.3831], ["C", 0.3333, 0.5, 0.3831], ["C", 0.5, 0.8333, 0.3831], ["C", 0.5, 0.3333, 0.3831], ["C", 0.6667, 0.6667, 0.3831], ["C", 0.8333, 0.0, 0.3831], ["C", 0.6667, 0.1667, 0.3831], ["C", 0.8333, 0.5, 0.3831], ["C", 0.0, 0.8333, 0.3831], ["C", 0.0, 0.3333, 0.3831], ["H", 0.1667, 0.6667, 0.3585], ["H", 0.3333, 0.0, 0.3585], ["H", 0.1667, 0.1667, 0.3585], ["H", 0.3333, 0.5, 0.3585], ["H", 0.5, 0.8333, 0.3585], ["H", 0.5, 0.3333, 0.3585], ["H", 0.6667, 0.6667, 0.3585], ["H", 0.8333, 0.0, 0.3585], ["H", 0.6667, 0.1667, 0.3585], ["H", 0.8333, 0.5, 0.3585], ["H", 0.0, 0.8333, 0.3585], ["H", 0.0, 0.3333, 0.3585], ["Si", 0.0022, 0.5, 0.0003], ["Si", 0.1709, 0.8344, 0.0007], ["Si", 0.0019, 0.9985, 0.0006], ["Si", 0.1705, 0.3333, 0.0016], ["Si", 0.3343, 0.6678, 0.0001], ["Si", 0.3423, 0.1662, 0.9991], ["Si", 0.5023, 0.503, 0.0004], ["Si", 0.6686, 0.8334, 0.9989], ["Si", 0.5041, 0.0006, 0.9995], ["Si", 0.6747, 0.3366, 0.9977], ["Si", 0.8363, 0.6686, 0.9997], ["Si", 0.8368, 0.1703, 0.0004], ["C", 0.1683, 0.6666, 0.0146], ["C", 0.3377, 0.0, 0.0147], ["C", 0.1709, 0.165, 0.0139], ["C", 0.3353, 0.5012, 0.0148], ["C", 0.503, 0.8337, 0.014], ["C", 0.5068, 0.337, 0.0134], ["C", 0.6692, 0.6683, 0.0141], ["C", 0.8348, 0.0006, 0.0137], ["C", 0.6699, 0.1693, 0.0139], ["C", 0.8359, 0.5019, 0.0139], ["C", 0.0027, 0.834, 0.0144], ["C", 0.0038, 0.3343, 0.015], ["Si", 0.167, 0.6666, 0.0578], ["Si", 0.3343, 0.0002, 0.0577], ["Si", 0.1674, 0.166, 0.0576], ["Si", 0.3337, 0.5003, 0.058], ["Si", 0.5007, 0.8336, 0.0575], ["Si", 0.5018, 0.3341, 0.0572], ["Si", 0.6669, 0.6668, 0.0576], ["Si", 0.8331, 0.9999, 0.0575], ["Si", 0.667, 0.1674, 0.0574], ["Si", 0.8331, 0.5, 0.0574], ["Si", 0.0004, 0.8335, 0.0578], ["Si", 0.0005, 0.3335, 0.058], ["C", 0.1667, 0.5, 0.0721], ["C", 0.3333, 0.8333, 0.0721], ["C", 0.1667, 1.0, 0.0721], ["C", 0.3333, 0.3333, 0.0721], ["C", 0.5, 0.6667, 0.0721], ["C", 0.5, 0.1667, 0.0721], ["C", 0.6667, 0.5, 0.0721], ["C", 0.8333, 0.8333, 0.0721], ["C", 0.6667, 1.0, 0.0721], ["C", 0.8333, 0.3333, 0.0721], ["C", 0.0, 0.6667, 0.0721], ["C", 0.0, 0.1667, 0.0721], ["Si", 0.1667, 0.5, 0.1155], ["Si", 0.3333, 0.8333, 0.1155], ["Si", 0.1667, 1.0, 0.1155], ["Si", 0.3333, 0.3333, 0.1155], ["Si", 0.5, 0.6667, 0.1155], ["Si", 0.5, 0.1667, 0.1155], ["Si", 0.6667, 0.5, 0.1155], ["Si", 0.8333, 0.8333, 0.1155], ["Si", 0.6667, 1.0, 0.1155], ["Si", 0.8333, 0.3333, 0.1155], ["Si", 0.0, 0.6667, 0.1155], ["Si", 0.0, 0.1667, 0.1155], ["C", 0.1667, 0.6667, 0.13], ["C", 0.3333, 0.0, 0.13], ["C", 0.1667, 0.1667, 0.13], ["C", 0.3333, 0.5, 0.13], ["C", 0.5, 0.8333, 0.13], ["C", 0.5, 0.3333, 0.13], ["C", 0.6667, 0.6667, 0.13], ["C", 0.8333, 0.0, 0.13], ["C", 0.6667, 0.1667, 0.13], ["C", 0.8333, 0.5, 0.13], ["C", 0.0, 0.8333, 0.13], ["C", 0.0, 0.3333, 0.13], ["Si", 0.1667, 0.6667, 0.1733], ["Si", 0.3333, 0.0, 0.1733], ["Si", 0.1667, 0.1667, 0.1733], ["Si", 0.3333, 0.5, 0.1733], ["Si", 0.5, 0.8333, 0.1733], ["Si", 0.5, 0.3333, 0.1733], ["Si", 0.6667, 0.6667, 0.1733], ["Si", 0.8333, 0.0, 0.1733], ["Si", 0.6667, 0.1667, 0.1733], ["Si", 0.8333, 0.5, 0.1733], ["Si", 0.0, 0.8333, 0.1733], ["Si", 0.0, 0.3333, 0.1733], ["C", 1.0, 0.5, 0.1876], ["C", 0.1667, 0.8333, 0.1876], ["C", 0.0, 0.0, 0.1876], ["C", 0.1667, 0.3333, 0.1876], ["C", 0.3333, 0.6667, 0.1876], ["C", 0.3333, 0.1667, 0.1876], ["C", 0.5, 0.5, 0.1876], ["C", 0.6667, 0.8333, 0.1876], ["C", 0.5, 1.0, 0.1876], ["C", 0.6667, 0.3333, 0.1876], ["C", 0.8333, 0.6667, 0.1876], ["C", 0.8333, 0.1667, 0.1876], ["Si", 1.0, 0.5, 0.231], ["Si", 0.1667, 0.8333, 0.231], ["Si", 0.0, 0.0, 0.231], ["Si", 0.1667, 0.3333, 0.231], ["Si", 0.3333, 0.6667, 0.231], ["Si", 0.3333, 0.1667, 0.231], ["Si", 0.5, 0.5, 0.231], ["Si", 0.6667, 0.8333, 0.231], ["Si", 0.5, 1.0, 0.231], ["Si", 0.6667, 0.3333, 0.231], ["Si", 0.8333, 0.6667, 0.231], ["Si", 0.8333, 0.1667, 0.231], ["C", 0.1667, 0.6667, 0.2455], ["C", 0.3333, 0.0, 0.2455], ["C", 0.1667, 0.1667, 0.2455], ["C", 0.3333, 0.5, 0.2455], ["C", 0.5, 0.8333, 0.2455], ["C", 0.5, 0.3333, 0.2455], ["C", 0.6667, 0.6667, 0.2455], ["C", 0.8333, 0.0, 0.2455], ["C", 0.6667, 0.1667, 0.2455], ["C", 0.8333, 0.5, 0.2455], ["C", 0.0, 0.8333, 0.2455], ["C", 0.0, 0.3333, 0.2455], ["H", 0.1667, 0.6667, 0.27], ["H", 0.3333, 0.0, 0.27], ["H", 0.1667, 0.1667, 0.27], ["H", 0.3333, 0.5, 0.27], ["H", 0.5, 0.8333, 0.27], ["H", 0.5, 0.3333, 0.27], ["H", 0.6667, 0.6667, 0.27], ["H", 0.8333, 0.0, 0.27], ["H", 0.6667, 0.1667, 0.27], ["H", 0.8333, 0.5, 0.27], ["H", 0.0, 0.8333, 0.27], ["H", 0.0, 0.3333, 0.27], ["Hf", 0.8632, 0.8195, 0.9296], ["O", 0.3949, 0.1122, 0.8337], ["O", 0.6746, 0.3489, 0.6648], ["O", 0.8185, 0.6807, 0.6668], ["Hf", 0.1819, 0.3735, 0.8775], ["O", 0.4924, 0.5018, 0.6619], ["O", 0.811, 0.0243, 0.7227], ["O", 0.9505, 0.0589, 0.7827], ["Hf", 0.8752, 0.4142, 0.9259], ["Hf", 0.6129, 0.9631, 0.6972], ["Hf", 0.6036, 0.5048, 0.8853], ["O", 0.5608, 0.6466, 0.832], ["O", 0.092, 0.7597, 0.7211], ["Al", 0.9159, 0.8813, 0.8283], ["Hf", 0.1592, 0.1276, 0.7618], ["O", 0.1066, 0.9789, 0.8355], ["N", 0.5262, 0.4718, 0.7825], ["O", 0.507, 0.3247, 0.9092], ["Hf", 0.7564, 0.3219, 0.703], ["O", 0.0175, 0.5612, 0.7635], ["O", 0.2149, 0.9653, 0.7771], ["O", 0.6668, 0.8221, 0.9607], ["O", 0.247, 0.5871, 0.7245], ["O", 0.6709, 0.7014, 0.9073], ["Hf", 0.1019, 0.4251, 0.7517], ["O", 0.3601, 0.0022, 0.9075], ["O", 0.6084, 0.4175, 0.8452], ["O", 0.0887, 0.7196, 0.8103], ["O", 0.7521, 0.1847, 0.8353], ["O", 0.5113, 0.0043, 0.9622], ["O", 0.839, 0.6816, 0.9624], ["O", 0.4617, 0.8537, 0.8376], ["Hf", 0.8227, 0.1323, 0.8759], ["O", 0.4513, 0.4589, 0.7158], ["O", 0.3392, 0.671, 0.9625], ["N", 0.278, 0.5451, 0.783], ["O", 0.4993, 0.9896, 0.6646], ["N", 0.8621, 0.7692, 0.7883], ["O", 0.6153, 0.8315, 0.7821], ["Hf", 0.4288, 0.042, 0.7503], ["Hf", 0.6274, 0.646, 0.6954], ["Hf", 0.2856, 0.8959, 0.8203], ["Hf", 0.4124, 0.7247, 0.7564], ["O", 0.6106, 0.1312, 0.7212], ["O", 0.8027, 0.7327, 0.7226], ["O", 0.8445, 0.7102, 0.8492], ["Hf", 0.5188, 0.1492, 0.9316], ["N", 0.3668, 0.1753, 0.9607], ["O", 0.5803, 0.7674, 0.7245], ["O", 0.3377, 0.6796, 0.6643], ["Hf", 0.9979, 0.1668, 0.9373], ["O", 0.1366, 0.2618, 0.7328], ["O", 0.7958, 0.5268, 0.9003], ["Hf", 0.9731, 0.1719, 0.6957], ["O", 0.3129, 0.3248, 0.8534], ["O", 0.1516, 0.8329, 0.6659], ["O", 0.2139, 0.7876, 0.8632], ["Hf", 0.9846, 0.4915, 0.8092], ["O", 0.9924, 0.489, 0.9634], ["Al", 0.3448, 0.7289, 0.8656], ["Hf", 0.7967, 0.8775, 0.7551], ["O", 0.862, 0.0097, 0.9076], ["N", 0.8043, 0.1583, 0.6706], ["O", 0.946, 0.3408, 0.7184], ["O", 0.9845, 0.3088, 0.905], ["O", 0.9593, 0.4865, 0.8535], ["O", 0.2714, 0.552, 0.8514], ["Hf", 0.7014, 0.5812, 0.8098], ["O", 0.0301, 0.8245, 0.9075], ["N", 0.9999, 0.0149, 0.6707], ["O", 0.1783, 0.3356, 0.6686], ["O", 0.405, 0.8701, 0.7219], ["O", 0.6498, 0.8181, 0.6668], ["Hf", 0.6164, 0.2492, 0.8223], ["O", 0.0181, 0.5294, 0.6681], ["O", 0.0667, 0.5983, 0.9089], ["O", 0.1744, 0.2212, 0.9088], ["Al", 0.9058, 0.1464, 0.8138], ["O", 0.3423, 0.2011, 0.6674], ["Hf", 0.0351, 0.7636, 0.7661], ["O", 0.6926, 0.3353, 0.9594], ["Al", 0.6127, 0.8358, 0.8235], ["O", 0.2419, 0.2426, 0.8004], ["O", 0.678, 0.4196, 0.7281], ["O", 0.9881, 0.994, 0.9617], ["Al", 0.5152, 0.3863, 0.7454], ["O", 0.3727, 0.8625, 0.7806], ["Hf", 0.3491, 0.3236, 0.9367], ["Hf", 0.4903, 0.6834, 0.933], ["O", 0.0233, 0.9488, 0.7369], ["O", 0.3697, 0.1968, 0.7427], ["Hf", 0.9885, 0.8427, 0.6939], ["O", 0.1741, 0.8329, 0.9637], ["O", 0.3969, 0.5003, 0.9044], ["O", 0.4878, 0.5108, 0.9621], ["O", 0.7802, 0.4408, 0.8023], ["Al", 0.3474, 0.3541, 0.6835], ["Hf", 0.9856, 0.6656, 0.8725], ["Hf", 0.1927, 0.6838, 0.6919], ["O", 0.3935, 0.7599, 0.9044], ["Al", 0.253, 0.1568, 0.8349], ["O", 0.7096, 0.2035, 0.9037], ["Hf", 0.2216, 0.8084, 0.9223], ["Hf", 0.3696, 0.4685, 0.8116], ["N", 0.7991, 0.9661, 0.8373], ["O", 0.8527, 0.1833, 0.9628], ["O", 0.5624, 0.1572, 0.7825], ["O", 0.9775, 0.3137, 0.7917], ["O", 0.1745, 0.3222, 0.9635], ["O", 0.0146, 0.2325, 0.8498]]}, "structure_after_r2scan": {"lattice_angstrom": [[9.228, 5.328, 0.0], [-9.228, 5.328, 0.0], [0.0, 0.0, 43.599]], "sites_fractional": [["Si", 0.0016, 0.5033, 0.6303], ["Si", 0.1643, 0.8342, 0.6279], ["Si", 0.9989, 0.002, 0.6307], ["Si", 0.1654, 0.3323, 0.6293], ["Si", 0.335, 0.6687, 0.6268], ["Si", 0.3336, 0.1703, 0.6299], ["Si", 0.4971, 0.4983, 0.6243], ["Si", 0.6638, 0.8305, 0.6275], ["Si", 0.4985, 0.9988, 0.6276], ["Si", 0.6662, 0.334, 0.6283], ["Si", 0.8301, 0.6663, 0.6278], ["Si", 0.8234, 0.1626, 0.631], ["C", 0.1663, 0.668, 0.614], ["C", 0.3315, 0.0017, 0.6152], ["C", 0.1654, 0.1668, 0.6148], ["C", 0.3291, 0.4986, 0.6133], ["C", 0.5005, 0.8334, 0.6128], ["C", 0.4997, 0.3324, 0.6132], ["C", 0.6652, 0.6659, 0.613], ["C", 0.8312, 0.9996, 0.6152], ["C", 0.6639, 0.1669, 0.6139], ["C", 0.8346, 0.5017, 0.6148], ["C", 0.9975, 0.8343, 0.6147], ["C", 0.9968, 0.3322, 0.6167], ["Si", 0.1662, 0.6667, 0.5708], ["Si", 0.3329, 0.0007, 0.5712], ["Si", 0.1662, 0.1664, 0.5714], ["Si", 0.3316, 0.4991, 0.5703], ["Si", 0.5004, 0.8335, 0.5703], ["Si", 0.4997, 0.3322, 0.5704], ["Si", 0.6669, 0.6669, 0.5701], ["Si", 0.8331, 0.0003, 0.5715], ["Si", 0.6665, 0.1666, 0.571], ["Si", 0.834, 0.5004, 0.5712], ["Si", 0.9995, 0.8337, 0.5711], ["Si", 0.9992, 0.3327, 0.5719], ["C", 0.1667, 0.5, 0.5565], ["C", 0.3333, 0.8333, 0.5565], ["C", 0.1667, 1.0, 0.5565], ["C", 0.3333, 0.3333, 0.5565], ["C", 0.5, 0.6667, 0.5565], ["C", 0.5, 0.1667, 0.5565], ["C", 0.6667, 0.5, 0.5565], ["C", 0.8333, 0.8333, 0.5565], ["C", 0.6667, 1.0, 0.5565], ["C", 0.8333, 0.3333, 0.5565], ["C", 0.0, 0.6667, 0.5565], ["C", 0.0, 0.1667, 0.5565], ["Si", 0.1667, 0.5, 0.5131], ["Si", 0.3333, 0.8333, 0.5131], ["Si", 0.1667, 1.0, 0.5131], ["Si", 0.3333, 0.3333, 0.5131], ["Si", 0.5, 0.6667, 0.5131], ["Si", 0.5, 0.1667, 0.5131], ["Si", 0.6667, 0.5, 0.5131], ["Si", 0.8333, 0.8333, 0.5131], ["Si", 0.6667, 1.0, 0.5131], ["Si", 0.8333, 0.3333, 0.5131], ["Si", 0.0, 0.6667, 0.5131], ["Si", 0.0, 0.1667, 0.5131], ["C", 0.1667, 0.6667, 0.4986], ["C", 0.3333, 0.0, 0.4986], ["C", 0.1667, 0.1667, 0.4986], ["C", 0.3333, 0.5, 0.4986], ["C", 0.5, 0.8333, 0.4986], ["C", 0.5, 0.3333, 0.4986], ["C", 0.6667, 0.6667, 0.4986], ["C", 0.8333, 0.0, 0.4986], ["C", 0.6667, 0.1667, 0.4986], ["C", 0.8333, 0.5, 0.4986], ["C", 0.0, 0.8333, 0.4986], ["C", 0.0, 0.3333, 0.4986], ["Si", 0.1667, 0.6667, 0.4553], ["Si", 0.3333, 0.0, 0.4553], ["Si", 0.1667, 0.1667, 0.4553], ["Si", 0.3333, 0.5, 0.4553], ["Si", 0.5, 0.8333, 0.4553], ["Si", 0.5, 0.3333, 0.4553], ["Si", 0.6667, 0.6667, 0.4553], ["Si", 0.8333, 0.0, 0.4553], ["Si", 0.6667, 0.1667, 0.4553], ["Si", 0.8333, 0.5, 0.4553], ["Si", 0.0, 0.8333, 0.4553], ["Si", 0.0, 0.3333, 0.4553], ["C", 1.0, 0.5, 0.441], ["C", 0.1667, 0.8333, 0.441], ["C", 0.0, 0.0, 0.441], ["C", 0.1667, 0.3333, 0.441], ["C", 0.3333, 0.6667, 0.441], ["C", 0.3333, 0.1667, 0.441], ["C", 0.5, 0.5, 0.441], ["C", 0.6667, 0.8333, 0.441], ["C", 0.5, 1.0, 0.441], ["C", 0.6667, 0.3333, 0.441], ["C", 0.8333, 0.6667, 0.441], ["C", 0.8333, 0.1667, 0.441], ["Si", 1.0, 0.5, 0.3976], ["Si", 0.1667, 0.8333, 0.3976], ["Si", 0.0, 0.0, 0.3976], ["Si", 0.1667, 0.3333, 0.3976], ["Si", 0.3333, 0.6667, 0.3976], ["Si", 0.3333, 0.1667, 0.3976], ["Si", 0.5, 0.5, 0.3976], ["Si", 0.6667, 0.8333, 0.3976], ["Si", 0.5, 1.0, 0.3976], ["Si", 0.6667, 0.3333, 0.3976], ["Si", 0.8333, 0.6667, 0.3976], ["Si", 0.8333, 0.1667, 0.3976], ["C", 0.1667, 0.6667, 0.3831], ["C", 0.3333, 0.0, 0.3831], ["C", 0.1667, 0.1667, 0.3831], ["C", 0.3333, 0.5, 0.3831], ["C", 0.5, 0.8333, 0.3831], ["C", 0.5, 0.3333, 0.3831], ["C", 0.6667, 0.6667, 0.3831], ["C", 0.8333, 0.0, 0.3831], ["C", 0.6667, 0.1667, 0.3831], ["C", 0.8333, 0.5, 0.3831], ["C", 0.0, 0.8333, 0.3831], ["C", 0.0, 0.3333, 0.3831], ["H", 0.1667, 0.6667, 0.3585], ["H", 0.3333, 0.0, 0.3585], ["H", 0.1667, 0.1667, 0.3585], ["H", 0.3333, 0.5, 0.3585], ["H", 0.5, 0.8333, 0.3585], ["H", 0.5, 0.3333, 0.3585], ["H", 0.6667, 0.6667, 0.3585], ["H", 0.8333, 0.0, 0.3585], ["H", 0.6667, 0.1667, 0.3585], ["H", 0.8333, 0.5, 0.3585], ["H", 0.0, 0.8333, 0.3585], ["H", 0.0, 0.3333, 0.3585], ["Si", 0.002, 0.4998, 0.0006], ["Si", 0.1666, 0.8335, 0.0011], ["Si", 0.0001, 0.9971, 0.001], ["Si", 0.168, 0.3307, 0.0013], ["Si", 0.3339, 0.6682, 0.0003], ["Si", 0.3387, 0.1651, 0.999], ["Si", 0.5002, 0.5007, 0.0004], ["Si", 0.6668, 0.831, 0.9992], ["Si", 0.4987, 0.9973, 0.9997], ["Si", 0.6708, 0.3337, 0.9992], ["Si", 0.8338, 0.6658, 1.0], ["Si", 0.8361, 0.17, 0.0003], ["C", 0.1678, 0.6664, 0.0146], ["C", 0.3347, 0.9989, 0.0149], ["C", 0.1687, 0.1637, 0.0142], ["C", 0.3332, 0.5003, 0.0142], ["C", 0.5019, 0.8329, 0.014], ["C", 0.504, 0.3353, 0.0137], ["C", 0.6669, 0.666, 0.0143], ["C", 0.8331, 0.9999, 0.0135], ["C", 0.6668, 0.1654, 0.0137], ["C", 0.8346, 0.4998, 0.0142], ["C", 0.9995, 0.8322, 0.0149], ["C", 0.0026, 0.3334, 0.015], ["Si", 0.167, 0.6665, 0.0578], ["Si", 0.3336, 0.0001, 0.0577], ["Si", 0.1671, 0.1656, 0.0576], ["Si", 0.3331, 0.5002, 0.0578], ["Si", 0.5004, 0.8333, 0.0575], ["Si", 0.5012, 0.3339, 0.0573], ["Si", 0.6665, 0.6663, 0.0576], ["Si", 0.8328, 0.9998, 0.0574], ["Si", 0.6664, 0.1663, 0.0574], ["Si", 0.8331, 0.4999, 0.0575], ["Si", 0.9999, 0.8332, 0.0579], ["Si", 0.0005, 0.3333, 0.058], ["C", 0.1667, 0.5, 0.0721], ["C", 0.3333, 0.8333, 0.0721], ["C", 0.1667, 1.0, 0.0721], ["C", 0.3333, 0.3333, 0.0721], ["C", 0.5, 0.6667, 0.0721], ["C", 0.5, 0.1667, 0.0721], ["C", 0.6667, 0.5, 0.0721], ["C", 0.8333, 0.8333, 0.0721], ["C", 0.6667, 1.0, 0.0721], ["C", 0.8333, 0.3333, 0.0721], ["C", 0.0, 0.6667, 0.0721], ["C", 0.0, 0.1667, 0.0721], ["Si", 0.1667, 0.5, 0.1155], ["Si", 0.3333, 0.8333, 0.1155], ["Si", 0.1667, 1.0, 0.1155], ["Si", 0.3333, 0.3333, 0.1155], ["Si", 0.5, 0.6667, 0.1155], ["Si", 0.5, 0.1667, 0.1155], ["Si", 0.6667, 0.5, 0.1155], ["Si", 0.8333, 0.8333, 0.1155], ["Si", 0.6667, 1.0, 0.1155], ["Si", 0.8333, 0.3333, 0.1155], ["Si", 0.0, 0.6667, 0.1155], ["Si", 0.0, 0.1667, 0.1155], ["C", 0.1667, 0.6667, 0.13], ["C", 0.3333, 0.0, 0.13], ["C", 0.1667, 0.1667, 0.13], ["C", 0.3333, 0.5, 0.13], ["C", 0.5, 0.8333, 0.13], ["C", 0.5, 0.3333, 0.13], ["C", 0.6667, 0.6667, 0.13], ["C", 0.8333, 0.0, 0.13], ["C", 0.6667, 0.1667, 0.13], ["C", 0.8333, 0.5, 0.13], ["C", 0.0, 0.8333, 0.13], ["C", 0.0, 0.3333, 0.13], ["Si", 0.1667, 0.6667, 0.1733], ["Si", 0.3333, 0.0, 0.1733], ["Si", 0.1667, 0.1667, 0.1733], ["Si", 0.3333, 0.5, 0.1733], ["Si", 0.5, 0.8333, 0.1733], ["Si", 0.5, 0.3333, 0.1733], ["Si", 0.6667, 0.6667, 0.1733], ["Si", 0.8333, 0.0, 0.1733], ["Si", 0.6667, 0.1667, 0.1733], ["Si", 0.8333, 0.5, 0.1733], ["Si", 0.0, 0.8333, 0.1733], ["Si", 0.0, 0.3333, 0.1733], ["C", 1.0, 0.5, 0.1876], ["C", 0.1667, 0.8333, 0.1876], ["C", 0.0, 0.0, 0.1876], ["C", 0.1667, 0.3333, 0.1876], ["C", 0.3333, 0.6667, 0.1876], ["C", 0.3333, 0.1667, 0.1876], ["C", 0.5, 0.5, 0.1876], ["C", 0.6667, 0.8333, 0.1876], ["C", 0.5, 1.0, 0.1876], ["C", 0.6667, 0.3333, 0.1876], ["C", 0.8333, 0.6667, 0.1876], ["C", 0.8333, 0.1667, 0.1876], ["Si", 1.0, 0.5, 0.231], ["Si", 0.1667, 0.8333, 0.231], ["Si", 0.0, 0.0, 0.231], ["Si", 0.1667, 0.3333, 0.231], ["Si", 0.3333, 0.6667, 0.231], ["Si", 0.3333, 0.1667, 0.231], ["Si", 0.5, 0.5, 0.231], ["Si", 0.6667, 0.8333, 0.231], ["Si", 0.5, 1.0, 0.231], ["Si", 0.6667, 0.3333, 0.231], ["Si", 0.8333, 0.6667, 0.231], ["Si", 0.8333, 0.1667, 0.231], ["C", 0.1667, 0.6667, 0.2455], ["C", 0.3333, 0.0, 0.2455], ["C", 0.1667, 0.1667, 0.2455], ["C", 0.3333, 0.5, 0.2455], ["C", 0.5, 0.8333, 0.2455], ["C", 0.5, 0.3333, 0.2455], ["C", 0.6667, 0.6667, 0.2455], ["C", 0.8333, 0.0, 0.2455], ["C", 0.6667, 0.1667, 0.2455], ["C", 0.8333, 0.5, 0.2455], ["C", 0.0, 0.8333, 0.2455], ["C", 0.0, 0.3333, 0.2455], ["H", 0.1667, 0.6667, 0.27], ["H", 0.3333, 0.0, 0.27], ["H", 0.1667, 0.1667, 0.27], ["H", 0.3333, 0.5, 0.27], ["H", 0.5, 0.8333, 0.27], ["H", 0.5, 0.3333, 0.27], ["H", 0.6667, 0.6667, 0.27], ["H", 0.8333, 0.0, 0.27], ["H", 0.6667, 0.1667, 0.27], ["H", 0.8333, 0.5, 0.27], ["H", 0.0, 0.8333, 0.27], ["H", 0.0, 0.3333, 0.27], ["Hf", 0.8545, 0.8165, 0.9311], ["O", 0.3762, 0.0978, 0.834], ["O", 0.6735, 0.3417, 0.6654], ["O", 0.8186, 0.6742, 0.6663], ["Hf", 0.1735, 0.3768, 0.878], ["O", 0.4875, 0.4948, 0.6619], ["O", 0.809, 0.0064, 0.7212], ["O", 0.9507, 0.046, 0.78], ["Hf", 0.8584, 0.376, 0.9312], ["Hf", 0.6094, 0.9473, 0.6959], ["Hf", 0.6597, 0.508, 0.8848], ["O", 0.5641, 0.6388, 0.8278], ["O", 0.0889, 0.7444, 0.7215], ["Al", 0.9006, 0.8526, 0.8312], ["Hf", 0.1626, 0.114, 0.7611], ["O", 0.0847, 0.9635, 0.8382], ["N", 0.518, 0.432, 0.7842], ["O", 0.5136, 0.3351, 0.9093], ["Hf", 0.7541, 0.3043, 0.7029], ["O", 0.0147, 0.5431, 0.765], ["O", 0.213, 0.9525, 0.777], ["O", 0.6631, 0.8171, 0.9611], ["O", 0.2346, 0.5662, 0.7242], ["O", 0.6628, 0.6747, 0.908], ["Hf", 0.0948, 0.4066, 0.7528], ["O", 0.3542, 0.9889, 0.9093], ["O", 0.5921, 0.4019, 0.8457], ["O", 0.0935, 0.7096, 0.8099], ["O", 0.7063, 0.1704, 0.8446], ["O", 0.4894, 0.9904, 0.9619], ["O", 0.834, 0.6746, 0.9628], ["O", 0.4654, 0.8443, 0.8338], ["Hf", 0.81, 0.1181, 0.8757], ["O", 0.4551, 0.4462, 0.716], ["O", 0.3437, 0.6823, 0.9619], ["N", 0.2824, 0.5216, 0.7817], ["O", 0.5, 0.9847, 0.6643], ["N", 0.8597, 0.7533, 0.7892], ["O", 0.6124, 0.8189, 0.7789], ["Hf", 0.4232, 0.0186, 0.7487], ["Hf", 0.6289, 0.636, 0.6943], ["Hf", 0.2983, 0.8879, 0.8172], ["Hf", 0.4064, 0.6986, 0.7541], ["O", 0.6102, 0.1127, 0.7221], ["O", 0.8005, 0.7186, 0.7226], ["O", 0.8326, 0.6761, 0.8513], ["Hf", 0.5085, 0.1473, 0.9313], ["N", 0.3617, 0.1767, 0.9605], ["O", 0.5738, 0.7503, 0.7221], ["O", 0.3386, 0.6734, 0.6641], ["Hf", 0.9973, 0.1587, 0.9365], ["O", 0.1366, 0.2481, 0.7323], ["O", 0.8263, 0.5044, 0.9016], ["Hf", 0.9724, 0.1593, 0.6956], ["O", 0.2886, 0.3083, 0.8538], ["O", 0.1509, 0.825, 0.6661], ["O", 0.2348, 0.7954, 0.8597], ["Hf", 0.9804, 0.4787, 0.8115], ["O", 0.9963, 0.4917, 0.9634], ["Al", 0.3589, 0.7323, 0.865], ["Hf", 0.7984, 0.8662, 0.7547], ["O", 0.8488, 0.9985, 0.9089], ["N", 0.8043, 0.1503, 0.6706], ["O", 0.9402, 0.3228, 0.7195], ["O", 0.9755, 0.2994, 0.9055], ["O", 0.9926, 0.4935, 0.8557], ["O", 0.2869, 0.5531, 0.8513], ["Hf", 0.6961, 0.5622, 0.8091], ["O", 0.9919, 0.8127, 0.904], ["N", 0.9997, 0.0045, 0.6705], ["O", 0.1769, 0.3288, 0.6684], ["O", 0.3987, 0.8509, 0.7188], ["O", 0.6512, 0.8105, 0.6658], ["Hf", 0.593, 0.2321, 0.822], ["O", 0.0173, 0.5212, 0.6682], ["O", 0.127, 0.6394, 0.9096], ["O", 0.1661, 0.2121, 0.9081], ["Al", 0.9304, 0.1309, 0.8135], ["O", 0.341, 0.1948, 0.6671], ["Hf", 0.035, 0.7478, 0.7668], ["O", 0.6847, 0.326, 0.961], ["Al", 0.6127, 0.8259, 0.82], ["O", 0.2221, 0.2196, 0.8013], ["O", 0.6791, 0.3986, 0.73], ["O", 0.9859, 0.9912, 0.9623], ["Al", 0.5142, 0.3674, 0.7452], ["O", 0.3507, 0.8263, 0.7759], ["Hf", 0.3449, 0.323, 0.9348], ["Hf", 0.4942, 0.6729, 0.9321], ["O", 0.0242, 0.9355, 0.7364], ["O", 0.3703, 0.1785, 0.7419], ["Hf", 0.9889, 0.8317, 0.6939], ["O", 0.1654, 0.831, 0.9642], ["O", 0.3449, 0.493, 0.9094], ["O", 0.4836, 0.5053, 0.9622], ["O", 0.7753, 0.4198, 0.8051], ["Al", 0.3455, 0.3461, 0.6836], ["Hf", 0.026, 0.6805, 0.8761], ["Hf", 0.1945, 0.6756, 0.6921], ["O", 0.4385, 0.7796, 0.9021], ["Al", 0.2328, 0.1371, 0.8368], ["O", 0.6984, 0.1843, 0.9086], ["Hf", 0.279, 0.807, 0.9321], ["Hf", 0.3671, 0.4505, 0.8129], ["N", 0.7953, 0.9558, 0.8354], ["O", 0.8547, 0.1898, 0.9624], ["O", 0.5351, 0.1016, 0.786], ["O", 0.9752, 0.299, 0.794], ["O", 0.1695, 0.3148, 0.9634], ["O", 0.9991, 0.2199, 0.8506]]}, "definitions": "The barrier for holes is the channel's valence edge less the insulator's, and that for electrons is the insulator's conduction edge less the channel's. By our own rule, the glass's valence edge passes over one filled level for every 20 anions, which in oxides usually puts it 0.2 to 0.7 eV under the highest, and with nitrogen can put it further. Its conduction edge passes over up to as many empty levels that are spread over fewer than ten atoms.", "run_times": ["r²SCAN and HSE06 on the channel's crystal (8 atoms): 8 s on 16 vCPUs (Intel Xeon).", "melt, quench and vibrations of the glass with PET-MAD, 6 runs (104 atoms): 1,847 to 2,560 s each on 4 vCPUs (AMD EPYC).", "r²SCAN relaxation of the glass in the DFT code, 6 runs (104 atoms): 311 to 890 s each on 16 vCPUs (Intel Xeon).", "levels of the glass in the DFT code, once with HSE06 and twice with dielectric-dependent PBE0, 6 runs (104 atoms): 558 to 690 s each on 16 vCPUs (Intel Xeon).", "melt and quench of the insulator on the channel with PET-MAD, 10 runs (278 atoms): 797 to 2,827 s each on 16 vCPUs (AMD EPYC, Intel Xeon).", "r²SCAN relaxation of the stack in the DFT code, 10 runs (374 atoms): 244 to 750 s each on 16 vCPUs (Intel Xeon)."]}